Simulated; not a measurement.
{"series": "Scattering at one chosen face of each conductor, with a thin quenched layer of SiC", "what_changes": "the conductor, and with it the face", "about": "These values are gathered from the members' own records, and the series may have further members that aren't given here. A pair of members is compared in the methods that have both. The methods disagree on it if two put it in opposite orders, each by more than any stated margin, and it's otherwise too close to tell if one is within that margin. Signs are counted likewise. A percentage is null where the mean size is within the margin. Agreement between methods doesn't show that they're right.", "quantities": [{"quantity": "drift_lost", "methods_and_checks": ["Plane-wave PAW DFT in the DFT code gave the probabilities with which the face reflects each Bloch state at the Fermi level of a half-infinite crystal into each other one. Boltzmann's equation then gave what that costs a current along the face, with the crystal's own band velocities and one mean free path for all states. Nothing is fitted. Structures were relaxed in r²SCAN (with rVV10 under a sheet), in cells about 1 nm wide, but for steps and ordered layers. A learned potential first relaxed any defects and roughness, and annealed or melted any cover that was laid at random, which may have ordered. All methods share those structures. Faces and their endings were chosen by their geometry, and not by their energies. drift_lost is 0 for a face that keeps every electron's velocity along it, and 1 for a diffuse one, and it passes 1 where electrons are turned back. One minus it is the specularity that gives a thick film the same resistivity under Fuchs' boundary condition on this crystal's own Fermi surface. That isn't the one that the free-electron formula would fit, nor the share that keeps its wavevector. The added resistivity times the thickness is for one such face on a film that is much thicker than the mean free path, and doesn't depend on that path. Both are means over the current's directions in the face, unless one is named. A point defect's cross-section is the rise in drift_lost over the flat bare face's, times the area for each defect. The atoms are frozen. Left out are roughness on scales beyond the cell, any conduction by surface states or by a covering layer itself, collisions while an electron lingers at the face, and a thin film's own quantised bands. This method missed its lab check. The main method differed from 14 measured rises in resistivity of thin single-crystal films, of 6 elemental metals, by a factor of 1.8 on average (all too low), with a guessed roughness or cover and the other face diffuse. In the one magnet it was over fourfold too low. It differed from 12 measured effects of covering or roughening a face by a factor of 2.0 on average, and on differences between one metal's covers did hardly better than predicting none. Nearly all of those measurements are from one laboratory. No compound has a firm check. Earlier calculations of scattering at faces missed too. For adsorbates in eight small cells, a cutoff of 570 eV, a thicker slab and a denser self-consistent mesh each moved drift_lost by at most 1.5%, four times the summed k-points by at most 3% (but one bare face's by 7%), and a deeper and finer relaxation by at most 6%. Cells 1.5 times as wide moved it by at most 3% for four rough faces and by +13% for an oxidised one, and raised four lone adsorbates' cross-sections by 0 to 23%. A smearing of 0.2 eV can itself change a face's reflections. Quantum wave packets, in tight-binding models fitted to DFT, were run on wide unrelaxed films 4 to 10 nm thick, with a lifetime of 15 fs. Their rise over the bulk's resistivity was the following multiple of this model's for the same finite film: 1.07 to 1.4 for rough Cu(111) and Cu(100), 1.4 to 1.6 for rough Rh(111), 1.6 to 2.4 for rough Mo(100), 0.8 to 0.9 for flat Cu(111), 1.2 to 1.3 for flat Rh(111), and 1.6 to 1.9 for flat Mo(100). On flat Cu(100) they gave a rise of 2 to 4%, where this model gives under 0.5%."], "members": [{"member": "Cu(111)", "note": "Its two samples' drift_lost differs by 0.06.", "r²SCAN": 1.061, "PBEsol": 1.057, "LAK": 1.059}, {"member": "Al(111)", "r²SCAN": 0.951, "PBEsol": 0.963, "LAK": 0.946}, {"member": "Co(0001)"}, {"member": "CoAl(110)"}, {"member": "CoSi2(111), ending in Si that lies 0.77 Å above the next layer, of Co", "note": "Its two samples' drift_lost differs by 0.07.", "r²SCAN": 0.833, "PBEsol": 0.843, "LAK": 0.822}, {"member": "CuAl2(110), ending in Al that lies 1.35 Å above the next layer, of Al (cut 1)", "r²SCAN": 0.876, "PBEsol": 0.879, "LAK": 0.871}, {"member": "Ir(111)", "r²SCAN": 0.742, "PBEsol": 0.759, "LAK": 0.736, "PBEsol+SOC": 0.754}, {"member": "IrAl(110)", "note": "Its own record has a doubt."}, {"member": "Mo(110)", "r²SCAN": 0.739, "PBEsol": 0.759, "LAK": 0.734}, {"member": "NiAl(110)", "r²SCAN": 0.973, "PBEsol": 0.972, "LAK": 0.959}, {"member": "NiSi(010)", "note": "Its two samples' drift_lost differs by 0.05.", "r²SCAN": 0.919, "PBEsol": 0.916, "LAK": 0.912}, {"member": "NiSi2(111), ending in Si that lies 0.78 Å above the next layer, of Ni", "r²SCAN": 0.773, "PBEsol": 0.782, "LAK": 0.78}, {"member": "Rh(111)", "note": "Its two samples' drift_lost differs by 0.07.", "r²SCAN": 0.861, "PBEsol": 0.865, "LAK": 0.873}, {"member": "RhAl(110)", "note": "Its own record has a doubt."}, {"member": "Ru(0001)", "r²SCAN": 0.613, "PBEsol": 0.615, "LAK": 0.611}, {"member": "RuAl(110)", "r²SCAN": 0.481, "PBEsol": 0.499, "LAK": 0.477}, {"member": "TiSi2(001)", "note": "In this cell the flat bare face is reconstructed, with its outermost atoms 0.16 Å rms off the crystal's period. It may differ in another cell or when warm.", "r²SCAN": 0.786, "PBEsol": 0.779, "LAK": 0.795}, {"member": "W(110)", "r²SCAN": 0.657, "PBEsol": 0.694, "LAK": 0.643, "PBEsol+SOC": 0.709}]}, {"quantity": "one face's added resistivity times the film's thickness, in µΩ cm nm", "methods_and_checks": ["Plane-wave PAW DFT in the DFT code gave the probabilities with which the face reflects each Bloch state at the Fermi level of a half-infinite crystal into each other one. Boltzmann's equation then gave what that costs a current along the face, with the crystal's own band velocities and one mean free path for all states. Nothing is fitted. Structures were relaxed in r²SCAN (with rVV10 under a sheet), in cells about 1 nm wide, but for steps and ordered layers. A learned potential first relaxed any defects and roughness, and annealed or melted any cover that was laid at random, which may have ordered. All methods share those structures. Faces and their endings were chosen by their geometry, and not by their energies. drift_lost is 0 for a face that keeps every electron's velocity along it, and 1 for a diffuse one, and it passes 1 where electrons are turned back. One minus it is the specularity that gives a thick film the same resistivity under Fuchs' boundary condition on this crystal's own Fermi surface. That isn't the one that the free-electron formula would fit, nor the share that keeps its wavevector. The added resistivity times the thickness is for one such face on a film that is much thicker than the mean free path, and doesn't depend on that path. Both are means over the current's directions in the face, unless one is named. A point defect's cross-section is the rise in drift_lost over the flat bare face's, times the area for each defect. The atoms are frozen. Left out are roughness on scales beyond the cell, any conduction by surface states or by a covering layer itself, collisions while an electron lingers at the face, and a thin film's own quantised bands. This method missed its lab check. The main method differed from 14 measured rises in resistivity of thin single-crystal films, of 6 elemental metals, by a factor of 1.8 on average (all too low), with a guessed roughness or cover and the other face diffuse. In the one magnet it was over fourfold too low. It differed from 12 measured effects of covering or roughening a face by a factor of 2.0 on average, and on differences between one metal's covers did hardly better than predicting none. Nearly all of those measurements are from one laboratory. No compound has a firm check. Earlier calculations of scattering at faces missed too. For adsorbates in eight small cells, a cutoff of 570 eV, a thicker slab and a denser self-consistent mesh each moved drift_lost by at most 1.5%, four times the summed k-points by at most 3% (but one bare face's by 7%), and a deeper and finer relaxation by at most 6%. Cells 1.5 times as wide moved it by at most 3% for four rough faces and by +13% for an oxidised one, and raised four lone adsorbates' cross-sections by 0 to 23%. A smearing of 0.2 eV can itself change a face's reflections. Quantum wave packets, in tight-binding models fitted to DFT, were run on wide unrelaxed films 4 to 10 nm thick, with a lifetime of 15 fs. Their rise over the bulk's resistivity was the following multiple of this model's for the same finite film: 1.07 to 1.4 for rough Cu(111) and Cu(100), 1.4 to 1.6 for rough Rh(111), 1.6 to 2.4 for rough Mo(100), 0.8 to 0.9 for flat Cu(111), 1.2 to 1.3 for flat Rh(111), and 1.6 to 1.9 for flat Mo(100). On flat Cu(100) they gave a rise of 2 to 4%, where this model gives under 0.5%."], "members": [{"member": "Cu(111)", "note": "Its two samples' drift_lost differs by 0.06.", "r²SCAN": 12.38, "PBEsol": 12.21, "LAK": 12.44}, {"member": "Al(111)", "r²SCAN": 9.0, "PBEsol": 8.6, "LAK": 9.15}, {"member": "Co(0001)"}, {"member": "CoAl(110)"}, {"member": "CoSi2(111), ending in Si that lies 0.77 Å above the next layer, of Co", "note": "Its two samples' drift_lost differs by 0.07.", "r²SCAN": 15.73, "PBEsol": 15.66, "LAK": 15.66}, {"member": "CuAl2(110), ending in Al that lies 1.35 Å above the next layer, of Al (cut 1)", "r²SCAN": 11.47, "PBEsol": 10.98, "LAK": 11.71}, {"member": "Ir(111)", "r²SCAN": 4.35, "PBEsol": 4.46, "LAK": 4.35, "PBEsol+SOC": 4.7}, {"member": "IrAl(110)", "note": "Its own record has a doubt."}, {"member": "Mo(110)", "r²SCAN": 7.79, "PBEsol": 7.78, "LAK": 7.99}, {"member": "NiAl(110)", "r²SCAN": 13.48, "PBEsol": 13.39, "LAK": 13.34}, {"member": "NiSi(010)", "note": "Its two samples' drift_lost differs by 0.05.", "r²SCAN": 19.94, "PBEsol": 19.92, "LAK": 19.83}, {"member": "NiSi2(111), ending in Si that lies 0.78 Å above the next layer, of Ni", "r²SCAN": 23.43, "PBEsol": 22.16, "LAK": 24.43}, {"member": "Rh(111)", "note": "Its two samples' drift_lost differs by 0.07.", "r²SCAN": 4.46, "PBEsol": 4.52, "LAK": 4.52}, {"member": "RhAl(110)", "note": "Its own record has a doubt."}, {"member": "Ru(0001)", "r²SCAN": 4.38, "PBEsol": 4.42, "LAK": 4.38}, {"member": "RuAl(110)", "r²SCAN": 5.25, "PBEsol": 5.42, "LAK": 5.22}, {"member": "TiSi2(001)", "note": "In this cell the flat bare face is reconstructed, with its outermost atoms 0.16 Å rms off the crystal's period. It may differ in another cell or when warm.", "r²SCAN": 12.91, "PBEsol": 12.85, "LAK": 13.02}, {"member": "W(110)", "r²SCAN": 9.55, "PBEsol": 9.32, "LAK": 10.5, "PBEsol+SOC": 11.18}]}]}